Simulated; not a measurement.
{"material": "amorphous Nb₀.₆Si₀.₄O₁.₄N₀.₆ on GaN", "family": "amorphous insulators on GaN and silicon carbide", "design": {"channel": "GaN", "host": "Nb", "guest": "Si", "share": 0.4, "nitrogen": 0.3}, "what": "one periodic stack of amorphous Nb₀.₆Si₀.₄O₁.₄N₀.₆ and GaN(0001), with two interfaces", "formula": "Ga120Nb23H18N145O59Si15", "method": "Quenched from the melt with the learned potential PET-MAD, and partly relaxed in r²SCAN with the channel's inner planes held. The barriers use this stack's line-up, HSE06 edges for the channel, and dielectric-dependent PBE0 edges for the vibrating glass. The channel is two mirrored halves, whose backs are capped with hydrogen and face each other across a gap.", "check_against_measurements": {"summary": "Barriers for holes were compared with 18 photoemission values from three groups, mostly of simple oxides on GaN. A change of insulator within one group's values was 0.63 eV off, against 1.03 eV for predicting no change, but among the metal oxides alone it was hardly better than predicting no change. Barriers for electrons failed the same check (1.6 eV off, no better than no change), and oxynitrides, the interface's own dipole and the other properties are unchecked.", "properties": {"barrier for holes": {"bar": "missed, with an error in a change of 0.63 eV, where 0.5 was allowed and predicting no change gives 1.03", "least_change_taken_as_resolved": "0.65 eV"}}, "failed": {"barrier for electrons": "an error in a change of 1.63 eV, against a bar of 0.50 and 1.60 for predicting no change"}}, "known_limit": "Against 12 measured cases on GaN and SiC, ten of this method's conduction edges were within about 0.8 eV, as often high as low. MgO's was about 3 eV too low, and that of an oxide of Al and Ti 1.5 eV too high. So a change in the barrier for electrons between insulators was no better than predicting none.", "caveats": ["By our own rule, a cell is partly crystallised if its cations' strongest Bragg peak is over half a perfect crystal's. Glassy ones have 0.15 to 0.4 of it, and some lie between.", "The hybrid's gaps of these glasses can miss those of real films by about 2 eV either way. Silica's is 9.9 eV against a measured 8.9 (Afanas'ev and Stesmans, 2000), and MgO's barriers on GaN are 2.3 eV for holes and 0.1 for electrons, against a measured 1.2 and 2.8 (Supardan and colleagues, 2019)."], "quench_ps": 13.8, "partly_crystallised": false, "strongest_bragg_peak_of_the_cations": 0.257, "barriers_ev": {"electrons": 0.162, "holes": 0.59}, "r2scan_gap_at_one_k_point_ev": 1.988, "largest_force_left_ev_angstrom": 0.071, "structure_from_learned_potential": {"lattice_angstrom": [[9.567, 5.524, 0.0], [-9.567, 5.524, 0.0], [0.0, 0.0, 48.021]], "sites_fractional": [["Ga", 0.998, 0.4982, 0.5826], ["Ga", 0.1698, 0.8376, 0.5814], ["Ga", 0.0016, 0.002, 0.5831], ["Ga", 0.1659, 0.3324, 0.5853], ["Ga", 0.3225, 0.6632, 0.5873], ["Ga", 0.3324, 0.1674, 0.5817], ["Ga", 0.4944, 0.4997, 0.5864], ["Ga", 0.6682, 0.8294, 0.5844], ["Ga", 0.5032, 0.002, 0.5861], ["Ga", 0.6618, 0.3382, 0.5818], ["Ga", 0.8395, 0.6653, 0.5834], ["Ga", 0.8314, 0.1642, 0.5855], ["N", 0.1645, 0.6672, 0.5701], ["N", 0.3393, 0.0019, 0.5701], ["N", 0.1647, 0.1687, 0.5701], ["N", 0.3285, 0.5008, 0.5716], ["N", 0.4969, 0.828, 0.5734], ["N", 0.4939, 0.3368, 0.5698], ["N", 0.6675, 0.6617, 0.5717], ["N", 0.8305, 0.9984, 0.5712], ["N", 0.668, 0.1708, 0.5717], ["N", 0.8335, 0.4989, 0.5692], ["N", 0.0012, 0.8357, 0.5698], ["N", 0.9981, 0.3295, 0.5719], ["Ga", 0.1673, 0.6665, 0.5299], ["Ga", 0.335, 0.0004, 0.5298], ["Ga", 0.1663, 0.1675, 0.5298], ["Ga", 0.3327, 0.5003, 0.531], ["Ga", 0.4988, 0.8319, 0.5314], ["Ga", 0.499, 0.3346, 0.5297], ["Ga", 0.6662, 0.6652, 0.5307], ["Ga", 0.8326, 0.9997, 0.5303], ["Ga", 0.6669, 0.1669, 0.5306], ["Ga", 0.8336, 0.5002, 0.5293], ["Ga", 0.9999, 0.8335, 0.5296], ["Ga", 1.0, 0.3323, 0.5306], ["N", 0.0, 0.5, 0.5169], ["N", 0.1667, 0.8333, 0.5169], ["N", 0.0, 0.0, 0.5169], ["N", 0.1667, 0.3333, 0.5169], ["N", 0.3333, 0.6667, 0.5169], ["N", 0.3333, 0.1667, 0.5169], ["N", 0.5, 0.5, 0.5169], ["N", 0.6667, 0.8333, 0.5169], ["N", 0.5, 0.0, 0.5169], ["N", 0.6667, 0.3333, 0.5169], ["N", 0.8333, 0.6667, 0.5169], ["N", 0.8333, 0.1667, 0.5169], ["Ga", 0.0, 0.5, 0.4761], ["Ga", 0.1667, 0.8333, 0.4761], ["Ga", 0.0, 0.0, 0.4761], ["Ga", 0.1667, 0.3333, 0.4761], ["Ga", 0.3333, 0.6667, 0.4761], ["Ga", 0.3333, 0.1667, 0.4761], ["Ga", 0.5, 0.5, 0.4761], ["Ga", 0.6667, 0.8333, 0.4761], ["Ga", 0.5, 0.0, 0.4761], ["Ga", 0.6667, 0.3333, 0.4761], ["Ga", 0.8333, 0.6667, 0.4761], ["Ga", 0.8333, 0.1667, 0.4761], ["N", 0.1667, 0.6667, 0.4628], ["N", 0.3333, 1.0, 0.4628], ["N", 0.1667, 0.1667, 0.4628], ["N", 0.3333, 0.5, 0.4628], ["N", 0.5, 0.8333, 0.4628], ["N", 0.5, 0.3333, 0.4628], ["N", 0.6667, 0.6667, 0.4628], ["N", 0.8333, 1.0, 0.4628], ["N", 0.6667, 0.1667, 0.4628], ["N", 0.8333, 0.5, 0.4628], ["N", 0.0, 0.8333, 0.4628], ["N", 1.0, 0.3333, 0.4628], ["Ga", 0.1667, 0.6667, 0.422], ["Ga", 0.3333, 1.0, 0.422], ["Ga", 0.1667, 0.1667, 0.422], ["Ga", 0.3333, 0.5, 0.422], ["Ga", 0.5, 0.8333, 0.422], ["Ga", 0.5, 0.3333, 0.422], ["Ga", 0.6667, 0.6667, 0.422], ["Ga", 0.8333, 1.0, 0.422], ["Ga", 0.6667, 0.1667, 0.422], ["Ga", 0.8333, 0.5, 0.422], ["Ga", 0.0, 0.8333, 0.422], ["Ga", 1.0, 0.3333, 0.422], ["N", 0.0, 0.5, 0.4087], ["N", 0.1667, 0.8333, 0.4087], ["N", 0.0, 0.0, 0.4087], ["N", 0.1667, 0.3333, 0.4087], ["N", 0.3333, 0.6667, 0.4087], ["N", 0.3333, 0.1667, 0.4087], ["N", 0.5, 0.5, 0.4087], ["N", 0.6667, 0.8333, 0.4087], ["N", 0.5, 0.0, 0.4087], ["N", 0.6667, 0.3333, 0.4087], ["N", 0.8333, 0.6667, 0.4087], ["N", 0.8333, 0.1667, 0.4087], ["Ga", 0.0, 0.5, 0.3679], ["Ga", 0.1667, 0.8333, 0.3679], ["Ga", 0.0, 0.0, 0.3679], ["Ga", 0.1667, 0.3333, 0.3679], ["Ga", 0.3333, 0.6667, 0.3679], ["Ga", 0.3333, 0.1667, 0.3679], ["Ga", 0.5, 0.5, 0.3679], ["Ga", 0.6667, 0.8333, 0.3679], ["Ga", 0.5, 0.0, 0.3679], ["Ga", 0.6667, 0.3333, 0.3679], ["Ga", 0.8333, 0.6667, 0.3679], ["Ga", 0.8333, 0.1667, 0.3679], ["N", 0.1667, 0.6667, 0.3546], ["N", 0.3333, 1.0, 0.3546], ["N", 0.1667, 0.1667, 0.3546], ["N", 0.3333, 0.5, 0.3546], ["N", 0.5, 0.8333, 0.3546], ["N", 0.5, 0.3333, 0.3546], ["N", 0.6667, 0.6667, 0.3546], ["N", 0.8333, 1.0, 0.3546], ["N", 0.6667, 0.1667, 0.3546], ["N", 0.8333, 0.5, 0.3546], ["N", 0.0, 0.8333, 0.3546], ["N", 1.0, 0.3333, 0.3546], ["H", 0.3333, 1.0, 0.3334], ["H", 0.1667, 0.1667, 0.3334], ["H", 0.3333, 0.5, 0.3334], ["H", 0.5, 0.8333, 0.3334], ["H", 0.6667, 0.6667, 0.3334], ["H", 0.6667, 0.1667, 0.3334], ["H", 0.8333, 0.5, 0.3334], ["H", 0.0, 0.8333, 0.3334], ["H", 1.0, 0.3333, 0.3334], ["Ga", 0.008, 0.504, 0.0009], ["Ga", 0.1706, 0.837, 0.0028], ["Ga", 0.004, 0.0044, 0.9981], ["Ga", 0.17, 0.3334, 0.0001], ["Ga", 0.3411, 0.6723, 0.0019], ["Ga", 0.3361, 0.1666, 0.9987], ["Ga", 0.5043, 0.5018, 0.9995], ["Ga", 0.6716, 0.8358, 0.9995], ["Ga", 0.5031, 0.0052, 0.0015], ["Ga", 0.6724, 0.3348, 0.9991], ["Ga", 0.8375, 0.6685, 0.9996], ["Ga", 0.8399, 0.173, 0.9987], ["N", 0.173, 0.6712, 0.0146], ["N", 0.3357, 0.0039, 0.0151], ["N", 0.171, 0.1687, 0.0134], ["N", 0.3373, 0.5015, 0.0125], ["N", 0.5079, 0.8391, 0.0134], ["N", 0.5036, 0.3341, 0.0118], ["N", 0.6702, 0.6681, 0.0134], ["N", 0.837, 0.0036, 0.0119], ["N", 0.6729, 0.1704, 0.0132], ["N", 0.8388, 0.5028, 0.0126], ["N", 0.0013, 0.8364, 0.0126], ["N", 0.0067, 0.3371, 0.0141], ["Ga", 0.1673, 0.667, 0.0548], ["Ga", 0.3338, 0.0012, 0.0548], ["Ga", 0.1673, 0.1665, 0.0537], ["Ga", 0.3336, 0.4995, 0.0539], ["Ga", 0.5017, 0.8346, 0.0542], ["Ga", 0.5002, 0.3329, 0.0533], ["Ga", 0.6671, 0.6669, 0.0539], ["Ga", 0.8342, 0.0009, 0.0532], ["Ga", 0.6683, 0.1676, 0.0538], ["Ga", 0.8339, 0.5004, 0.0537], ["Ga", 0.9996, 0.8341, 0.0538], ["Ga", 0.0009, 0.3334, 0.0542], ["N", 0.0, 0.5, 0.0674], ["N", 0.1667, 0.8333, 0.0674], ["N", 0.0, 0.0, 0.0674], ["N", 0.1667, 0.3333, 0.0674], ["N", 0.3333, 0.6667, 0.0674], ["N", 0.3333, 0.1667, 0.0674], ["N", 0.5, 0.5, 0.0674], ["N", 0.6667, 0.8333, 0.0674], ["N", 0.5, 0.0, 0.0674], ["N", 0.6667, 0.3333, 0.0674], ["N", 0.8333, 0.6667, 0.0674], ["N", 0.8333, 0.1667, 0.0674], ["Ga", 0.0, 0.5, 0.1082], ["Ga", 0.1667, 0.8333, 0.1082], ["Ga", 0.0, 0.0, 0.1082], ["Ga", 0.1667, 0.3333, 0.1082], ["Ga", 0.3333, 0.6667, 0.1082], ["Ga", 0.3333, 0.1667, 0.1082], ["Ga", 0.5, 0.5, 0.1082], ["Ga", 0.6667, 0.8333, 0.1082], ["Ga", 0.5, 0.0, 0.1082], ["Ga", 0.6667, 0.3333, 0.1082], ["Ga", 0.8333, 0.6667, 0.1082], ["Ga", 0.8333, 0.1667, 0.1082], ["N", 0.1667, 0.6667, 0.1215], ["N", 0.3333, 1.0, 0.1215], ["N", 0.1667, 0.1667, 0.1215], ["N", 0.3333, 0.5, 0.1215], ["N", 0.5, 0.8333, 0.1215], ["N", 0.5, 0.3333, 0.1215], ["N", 0.6667, 0.6667, 0.1215], ["N", 0.8333, 1.0, 0.1215], ["N", 0.6667, 0.1667, 0.1215], ["N", 0.8333, 0.5, 0.1215], ["N", 0.0, 0.8333, 0.1215], ["N", 1.0, 0.3333, 0.1215], ["Ga", 0.1667, 0.6667, 0.1623], ["Ga", 0.3333, 1.0, 0.1623], ["Ga", 0.1667, 0.1667, 0.1623], ["Ga", 0.3333, 0.5, 0.1623], ["Ga", 0.5, 0.8333, 0.1623], ["Ga", 0.5, 0.3333, 0.1623], ["Ga", 0.6667, 0.6667, 0.1623], ["Ga", 0.8333, 1.0, 0.1623], ["Ga", 0.6667, 0.1667, 0.1623], ["Ga", 0.8333, 0.5, 0.1623], ["Ga", 0.0, 0.8333, 0.1623], ["Ga", 1.0, 0.3333, 0.1623], ["N", 0.0, 0.5, 0.1756], ["N", 0.1667, 0.8333, 0.1756], ["N", 0.0, 0.0, 0.1756], ["N", 0.1667, 0.3333, 0.1756], ["N", 0.3333, 0.6667, 0.1756], ["N", 0.3333, 0.1667, 0.1756], ["N", 0.5, 0.5, 0.1756], ["N", 0.6667, 0.8333, 0.1756], ["N", 0.5, 0.0, 0.1756], ["N", 0.6667, 0.3333, 0.1756], ["N", 0.8333, 0.6667, 0.1756], ["N", 0.8333, 0.1667, 0.1756], ["Ga", 0.0, 0.5, 0.2163], ["Ga", 0.1667, 0.8333, 0.2163], ["Ga", 0.0, 0.0, 0.2163], ["Ga", 0.1667, 0.3333, 0.2163], ["Ga", 0.3333, 0.6667, 0.2163], ["Ga", 0.3333, 0.1667, 0.2163], ["Ga", 0.5, 0.5, 0.2163], ["Ga", 0.6667, 0.8333, 0.2163], ["Ga", 0.5, 0.0, 0.2163], ["Ga", 0.6667, 0.3333, 0.2163], ["Ga", 0.8333, 0.6667, 0.2163], ["Ga", 0.8333, 0.1667, 0.2163], ["N", 0.1667, 0.6667, 0.2297], ["N", 0.3333, 1.0, 0.2297], ["N", 0.1667, 0.1667, 0.2297], ["N", 0.3333, 0.5, 0.2297], ["N", 0.5, 0.8333, 0.2297], ["N", 0.5, 0.3333, 0.2297], ["N", 0.6667, 0.6667, 0.2297], ["N", 0.8333, 1.0, 0.2297], ["N", 0.6667, 0.1667, 0.2297], ["N", 0.8333, 0.5, 0.2297], ["N", 0.0, 0.8333, 0.2297], ["N", 1.0, 0.3333, 0.2297], ["H", 0.3333, 1.0, 0.2509], ["H", 0.1667, 0.1667, 0.2509], ["H", 0.3333, 0.5, 0.2509], ["H", 0.5, 0.8333, 0.2509], ["H", 0.6667, 0.6667, 0.2509], ["H", 0.6667, 0.1667, 0.2509], ["H", 0.8333, 0.5, 0.2509], ["H", 0.0, 0.8333, 0.2509], ["H", 1.0, 0.3333, 0.2509], ["O", 0.7078, 0.9874, 0.8426], ["N", 0.8819, 0.6661, 0.6229], ["Si", 0.3425, 0.7694, 0.7988], ["O", 0.4769, 0.9245, 0.8027], ["N", 0.9207, 0.5472, 0.6703], ["Si", 0.2799, 0.1493, 0.7881], ["Nb", 0.9915, 0.3878, 0.862], ["O", 0.631, 0.4545, 0.8461], ["N", 0.6367, 0.0321, 0.6739], ["O", 0.322, 0.3154, 0.7897], ["Si", 0.1706, 0.162, 0.9485], ["N", 0.2591, 0.6413, 0.6273], ["O", 0.6758, 0.1731, 0.809], ["O", 0.3315, 0.8028, 0.8757], ["Si", 0.5846, 0.6787, 0.6432], ["Si", 0.525, 0.0806, 0.79], ["Nb", 0.4818, 0.9735, 0.8919], ["Nb", 0.2269, 0.0246, 0.647], ["O", 0.655, 0.692, 0.8485], ["O", 0.3336, 0.3082, 0.7129], ["N", 0.4613, 0.5384, 0.6248], ["O", 0.6604, 0.7075, 0.9018], ["N", 0.3931, 0.4054, 0.8838], ["O", 0.6905, 0.3447, 0.9606], ["O", 0.2408, 0.1066, 0.7554], ["N", 0.9411, 0.262, 0.7653], ["Nb", 0.7621, 0.5111, 0.645], ["N", 0.9821, 0.2906, 0.6706], ["Si", 0.1926, 0.7363, 0.8566], ["N", 0.2266, 0.444, 0.7452], ["O", 0.4123, 0.9002, 0.7093], ["N", 0.0361, 0.5325, 0.7687], ["Si", 0.0643, 0.4179, 0.7478], ["O", 0.4122, 0.1313, 0.7979], ["Nb", 0.4618, 0.9088, 0.6588], ["O", 0.3048, 0.4952, 0.6864], ["O", 0.1719, 0.1884, 0.9149], ["O", 0.6145, 0.9222, 0.895], ["O", 0.6856, 0.6314, 0.6604], ["O", 0.7248, 0.9987, 0.7314], ["O", 0.17, 0.3366, 0.6255], ["Nb", 0.1965, 0.1201, 0.7172], ["O", 0.2421, 0.7213, 0.8257], ["Si", 0.9902, 0.881, 0.7892], ["Nb", 0.2958, 0.5116, 0.6451], ["Nb", 0.6756, 0.6642, 0.9424], ["N", 0.9143, 0.9389, 0.8668], ["O", 0.106, 0.3164, 0.8777], ["N", 0.5561, 0.0941, 0.7558], ["O", 0.8086, 0.4869, 0.803], ["Si", 0.3327, 0.9972, 0.9515], ["N", 0.6691, 0.468, 0.9092], ["O", 0.1385, 0.8513, 0.8566], ["O", 0.8977, 0.7827, 0.8153], ["Si", 0.2429, 0.833, 0.7043], ["O", 0.4764, 0.5448, 0.7369], ["O", 0.4943, 0.7319, 0.6602], ["O", 0.8295, 0.1446, 0.6252], ["Nb", 0.5808, 0.5162, 0.8798], ["O", 0.0254, 0.0335, 0.9601], ["O", 0.3272, 0.9214, 0.921], ["O", 0.1404, 0.7165, 0.7265], ["O", 0.6773, 0.811, 0.9607], ["Nb", 0.8921, 0.8532, 0.6461], ["Si", 0.3295, 0.455, 0.7178], ["Nb", 0.7205, 0.5871, 0.8168], ["Si", 0.225, 0.2738, 0.8855], ["O", 0.2244, 0.7481, 0.6746], ["N", 0.0585, 0.5265, 0.9622], ["N", 0.3694, 0.022, 0.6644], ["O", 0.827, 0.671, 0.9603], ["O", 0.9021, 0.9423, 0.7731], ["N", 0.0039, 0.006, 0.6226], ["O", 0.8979, 0.3764, 0.9115], ["Nb", 0.08, 0.9778, 0.8473], ["O", 0.2611, 0.7932, 0.7736], ["N", 0.1286, 0.0233, 0.8061], ["N", 0.0252, 0.1115, 0.7224], ["N", 0.8869, 0.2311, 0.9612], ["O", 0.5278, 0.0645, 0.8566], ["O", 0.1982, 0.9529, 0.7082], ["Nb", 0.7228, 0.8608, 0.8682], ["O", 0.0615, 0.5892, 0.8663], ["O", 0.4789, 0.026, 0.9647], ["O", 0.0449, 0.8373, 0.6617], ["N", 0.0236, 0.3986, 0.8223], ["Nb", 0.8978, 0.0811, 0.7499], ["N", 0.8059, 0.2599, 0.8595], ["Si", 0.6942, 0.1317, 0.6434], ["O", 0.0221, 0.784, 0.7683], ["Nb", 0.8829, 0.3667, 0.6867], ["O", 0.717, 0.2517, 0.7096], ["N", 0.8776, 0.9785, 0.6707], ["O", 0.1942, 0.5585, 0.9159], ["Nb", 0.2142, 0.6794, 0.9424], ["O", 0.1833, 0.849, 0.6204], ["O", 0.5264, 0.5218, 0.9605], ["Nb", 0.0202, 0.3604, 0.9401], ["Si", 0.6821, 0.1228, 0.8421], ["O", 0.7339, 0.2912, 0.6528], ["O", 0.1977, 0.8463, 0.9639], ["O", 0.2057, 0.1499, 0.8628], ["Nb", 0.9063, 0.3853, 0.7947], ["O", 0.6447, 0.4, 0.6168], ["N", 0.3058, 0.1346, 0.9584], ["O", 0.9899, 0.5069, 0.6208], ["O", 0.3581, 0.6928, 0.963], ["Nb", 0.0061, 0.149, 0.6542], ["Nb", 0.5998, 0.0629, 0.7208], ["Nb", 0.4088, 0.5061, 0.7748], ["O", 0.1694, 0.1387, 0.6713], ["Nb", 0.711, 0.3349, 0.923], ["O", 0.0016, 0.4271, 0.718], ["Nb", 0.0791, 0.6727, 0.6427], ["Si", 0.1083, 0.705, 0.7595], ["N", 0.5931, 0.5658, 0.7904], ["O", 0.7023, 0.8033, 0.623], ["O", 0.3816, 0.6482, 0.7915], ["O", 0.5746, 0.1556, 0.9102], ["O", 0.322, 0.1535, 0.6193], ["O", 0.1764, 0.3105, 0.9602], ["N", 0.5461, 0.0137, 0.6243]]}, "structure_after_r2scan": {"lattice_angstrom": [[9.567, 5.524, 0.0], [-9.567, 5.524, 0.0], [0.0, 0.0, 48.021]], "sites_fractional": [["Ga", 0.9966, 0.4968, 0.5825], ["Ga", 0.1677, 0.8354, 0.582], ["Ga", 0.9999, 0.0001, 0.5838], ["Ga", 0.1652, 0.331, 0.5858], ["Ga", 0.3204, 0.662, 0.5876], ["Ga", 0.3311, 0.1653, 0.5823], ["Ga", 0.4929, 0.4981, 0.5868], ["Ga", 0.6664, 0.8277, 0.5845], ["Ga", 0.5014, 0.9999, 0.5863], ["Ga", 0.6602, 0.3366, 0.5822], ["Ga", 0.838, 0.6638, 0.5838], ["Ga", 0.8302, 0.1625, 0.5858], ["N", 0.163, 0.6659, 0.5701], ["N", 0.3374, 0.9999, 0.5704], ["N", 0.1637, 0.1671, 0.5705], ["N", 0.3273, 0.4998, 0.5719], ["N", 0.4959, 0.8267, 0.5733], ["N", 0.4923, 0.3349, 0.57], ["N", 0.6659, 0.6604, 0.5718], ["N", 0.8292, 0.997, 0.5714], ["N", 0.667, 0.1693, 0.572], ["N", 0.8318, 0.4973, 0.5694], ["N", 0.9998, 0.8343, 0.5701], ["N", 0.9972, 0.3279, 0.5721], ["Ga", 0.1672, 0.6666, 0.53], ["Ga", 0.3347, 0.0002, 0.53], ["Ga", 0.1662, 0.1674, 0.5301], ["Ga", 0.3325, 0.5002, 0.5312], ["Ga", 0.4986, 0.8316, 0.5315], ["Ga", 0.4987, 0.3345, 0.5299], ["Ga", 0.6661, 0.6649, 0.5309], ["Ga", 0.8326, 0.9996, 0.5305], ["Ga", 0.6669, 0.1669, 0.5308], ["Ga", 0.8334, 0.5001, 0.5295], ["Ga", 0.9997, 0.8335, 0.5298], ["Ga", 0.9999, 0.332, 0.5308], ["N", 0.0, 0.5, 0.5169], ["N", 0.1667, 0.8333, 0.5169], ["N", 0.0, 0.0, 0.5169], ["N", 0.1667, 0.3333, 0.5169], ["N", 0.3333, 0.6667, 0.5169], ["N", 0.3333, 0.1667, 0.5169], ["N", 0.5, 0.5, 0.5169], ["N", 0.6667, 0.8333, 0.5169], ["N", 0.5, 0.0, 0.5169], ["N", 0.6667, 0.3333, 0.5169], ["N", 0.8333, 0.6667, 0.5169], ["N", 0.8333, 0.1667, 0.5169], ["Ga", 0.0, 0.5, 0.4761], ["Ga", 0.1667, 0.8333, 0.4761], ["Ga", 0.0, 0.0, 0.4761], ["Ga", 0.1667, 0.3333, 0.4761], ["Ga", 0.3333, 0.6667, 0.4761], ["Ga", 0.3333, 0.1667, 0.4761], ["Ga", 0.5, 0.5, 0.4761], ["Ga", 0.6667, 0.8333, 0.4761], ["Ga", 0.5, 0.0, 0.4761], ["Ga", 0.6667, 0.3333, 0.4761], ["Ga", 0.8333, 0.6667, 0.4761], ["Ga", 0.8333, 0.1667, 0.4761], ["N", 0.1667, 0.6667, 0.4628], ["N", 0.3333, 1.0, 0.4628], ["N", 0.1667, 0.1667, 0.4628], ["N", 0.3333, 0.5, 0.4628], ["N", 0.5, 0.8333, 0.4628], ["N", 0.5, 0.3333, 0.4628], ["N", 0.6667, 0.6667, 0.4628], ["N", 0.8333, 1.0, 0.4628], ["N", 0.6667, 0.1667, 0.4628], ["N", 0.8333, 0.5, 0.4628], ["N", 0.0, 0.8333, 0.4628], ["N", 1.0, 0.3333, 0.4628], ["Ga", 0.1667, 0.6667, 0.422], ["Ga", 0.3333, 1.0, 0.422], ["Ga", 0.1667, 0.1667, 0.422], ["Ga", 0.3333, 0.5, 0.422], ["Ga", 0.5, 0.8333, 0.422], ["Ga", 0.5, 0.3333, 0.422], ["Ga", 0.6667, 0.6667, 0.422], ["Ga", 0.8333, 1.0, 0.422], ["Ga", 0.6667, 0.1667, 0.422], ["Ga", 0.8333, 0.5, 0.422], ["Ga", 0.0, 0.8333, 0.422], ["Ga", 1.0, 0.3333, 0.422], ["N", 0.0, 0.5, 0.4087], ["N", 0.1667, 0.8333, 0.4087], ["N", 0.0, 0.0, 0.4087], ["N", 0.1667, 0.3333, 0.4087], ["N", 0.3333, 0.6667, 0.4087], ["N", 0.3333, 0.1667, 0.4087], ["N", 0.5, 0.5, 0.4087], ["N", 0.6667, 0.8333, 0.4087], ["N", 0.5, 0.0, 0.4087], ["N", 0.6667, 0.3333, 0.4087], ["N", 0.8333, 0.6667, 0.4087], ["N", 0.8333, 0.1667, 0.4087], ["Ga", 0.0, 0.5, 0.3679], ["Ga", 0.1667, 0.8333, 0.3679], ["Ga", 0.0, 0.0, 0.3679], ["Ga", 0.1667, 0.3333, 0.3679], ["Ga", 0.3333, 0.6667, 0.3679], ["Ga", 0.3333, 0.1667, 0.3679], ["Ga", 0.5, 0.5, 0.3679], ["Ga", 0.6667, 0.8333, 0.3679], ["Ga", 0.5, 0.0, 0.3679], ["Ga", 0.6667, 0.3333, 0.3679], ["Ga", 0.8333, 0.6667, 0.3679], ["Ga", 0.8333, 0.1667, 0.3679], ["N", 0.1667, 0.6667, 0.3546], ["N", 0.3333, 1.0, 0.3546], ["N", 0.1667, 0.1667, 0.3546], ["N", 0.3333, 0.5, 0.3546], ["N", 0.5, 0.8333, 0.3546], ["N", 0.5, 0.3333, 0.3546], ["N", 0.6667, 0.6667, 0.3546], ["N", 0.8333, 1.0, 0.3546], ["N", 0.6667, 0.1667, 0.3546], ["N", 0.8333, 0.5, 0.3546], ["N", 0.0, 0.8333, 0.3546], ["N", 1.0, 0.3333, 0.3546], ["H", 0.3333, 1.0, 0.3334], ["H", 0.1667, 0.1667, 0.3334], ["H", 0.3333, 0.5, 0.3334], ["H", 0.5, 0.8333, 0.3334], ["H", 0.6667, 0.6667, 0.3334], ["H", 0.6667, 0.1667, 0.3334], ["H", 0.8333, 0.5, 0.3334], ["H", 0.0, 0.8333, 0.3334], ["H", 1.0, 0.3333, 0.3334], ["Ga", 0.0065, 0.5035, 0.0004], ["Ga", 0.1682, 0.8349, 0.0032], ["Ga", 0.0021, 0.0029, 0.9983], ["Ga", 0.1681, 0.3319, 0.9995], ["Ga", 0.3391, 0.6715, 0.0017], ["Ga", 0.3334, 0.1643, 0.9989], ["Ga", 0.5019, 0.5005, 0.9997], ["Ga", 0.6696, 0.8343, 0.9994], ["Ga", 0.5012, 0.0038, 0.0014], ["Ga", 0.6697, 0.3338, 0.9994], ["Ga", 0.8347, 0.667, 0.9992], ["Ga", 0.838, 0.1718, 0.9981], ["N", 0.1716, 0.6696, 0.0148], ["N", 0.334, 0.0025, 0.0152], ["N", 0.1693, 0.1678, 0.0134], ["N", 0.335, 0.5005, 0.0125], ["N", 0.5062, 0.838, 0.0134], ["N", 0.5013, 0.3328, 0.0121], ["N", 0.6684, 0.667, 0.0134], ["N", 0.8353, 0.0027, 0.0119], ["N", 0.6714, 0.1694, 0.0131], ["N", 0.837, 0.5018, 0.0125], ["N", 0.9989, 0.8346, 0.0127], ["N", 0.0054, 0.3362, 0.0137], ["Ga", 0.167, 0.6666, 0.0548], ["Ga", 0.3337, 0.0011, 0.0549], ["Ga", 0.1671, 0.1667, 0.0537], ["Ga", 0.3331, 0.4992, 0.0538], ["Ga", 0.5015, 0.8345, 0.0541], ["Ga", 0.4998, 0.3327, 0.0534], ["Ga", 0.667, 0.6668, 0.0539], ["Ga", 0.8338, 0.0009, 0.0531], ["Ga", 0.6681, 0.1674, 0.0537], ["Ga", 0.8339, 0.5004, 0.0536], ["Ga", 0.9991, 0.8338, 0.0538], ["Ga", 0.0008, 0.3334, 0.0539], ["N", 0.0, 0.5, 0.0674], ["N", 0.1667, 0.8333, 0.0674], ["N", 0.0, 0.0, 0.0674], ["N", 0.1667, 0.3333, 0.0674], ["N", 0.3333, 0.6667, 0.0674], ["N", 0.3333, 0.1667, 0.0674], ["N", 0.5, 0.5, 0.0674], ["N", 0.6667, 0.8333, 0.0674], ["N", 0.5, 0.0, 0.0674], ["N", 0.6667, 0.3333, 0.0674], ["N", 0.8333, 0.6667, 0.0674], ["N", 0.8333, 0.1667, 0.0674], ["Ga", 0.0, 0.5, 0.1082], ["Ga", 0.1667, 0.8333, 0.1082], ["Ga", 0.0, 0.0, 0.1082], ["Ga", 0.1667, 0.3333, 0.1082], ["Ga", 0.3333, 0.6667, 0.1082], ["Ga", 0.3333, 0.1667, 0.1082], ["Ga", 0.5, 0.5, 0.1082], ["Ga", 0.6667, 0.8333, 0.1082], ["Ga", 0.5, 0.0, 0.1082], ["Ga", 0.6667, 0.3333, 0.1082], ["Ga", 0.8333, 0.6667, 0.1082], ["Ga", 0.8333, 0.1667, 0.1082], ["N", 0.1667, 0.6667, 0.1215], ["N", 0.3333, 1.0, 0.1215], ["N", 0.1667, 0.1667, 0.1215], ["N", 0.3333, 0.5, 0.1215], ["N", 0.5, 0.8333, 0.1215], ["N", 0.5, 0.3333, 0.1215], ["N", 0.6667, 0.6667, 0.1215], ["N", 0.8333, 1.0, 0.1215], ["N", 0.6667, 0.1667, 0.1215], ["N", 0.8333, 0.5, 0.1215], ["N", 0.0, 0.8333, 0.1215], ["N", 1.0, 0.3333, 0.1215], ["Ga", 0.1667, 0.6667, 0.1623], ["Ga", 0.3333, 1.0, 0.1623], ["Ga", 0.1667, 0.1667, 0.1623], ["Ga", 0.3333, 0.5, 0.1623], ["Ga", 0.5, 0.8333, 0.1623], ["Ga", 0.5, 0.3333, 0.1623], ["Ga", 0.6667, 0.6667, 0.1623], ["Ga", 0.8333, 1.0, 0.1623], ["Ga", 0.6667, 0.1667, 0.1623], ["Ga", 0.8333, 0.5, 0.1623], ["Ga", 0.0, 0.8333, 0.1623], ["Ga", 1.0, 0.3333, 0.1623], ["N", 0.0, 0.5, 0.1756], ["N", 0.1667, 0.8333, 0.1756], ["N", 0.0, 0.0, 0.1756], ["N", 0.1667, 0.3333, 0.1756], ["N", 0.3333, 0.6667, 0.1756], ["N", 0.3333, 0.1667, 0.1756], ["N", 0.5, 0.5, 0.1756], ["N", 0.6667, 0.8333, 0.1756], ["N", 0.5, 0.0, 0.1756], ["N", 0.6667, 0.3333, 0.1756], ["N", 0.8333, 0.6667, 0.1756], ["N", 0.8333, 0.1667, 0.1756], ["Ga", 0.0, 0.5, 0.2163], ["Ga", 0.1667, 0.8333, 0.2163], ["Ga", 0.0, 0.0, 0.2163], ["Ga", 0.1667, 0.3333, 0.2163], ["Ga", 0.3333, 0.6667, 0.2163], ["Ga", 0.3333, 0.1667, 0.2163], ["Ga", 0.5, 0.5, 0.2163], ["Ga", 0.6667, 0.8333, 0.2163], ["Ga", 0.5, 0.0, 0.2163], ["Ga", 0.6667, 0.3333, 0.2163], ["Ga", 0.8333, 0.6667, 0.2163], ["Ga", 0.8333, 0.1667, 0.2163], ["N", 0.1667, 0.6667, 0.2297], ["N", 0.3333, 1.0, 0.2297], ["N", 0.1667, 0.1667, 0.2297], ["N", 0.3333, 0.5, 0.2297], ["N", 0.5, 0.8333, 0.2297], ["N", 0.5, 0.3333, 0.2297], ["N", 0.6667, 0.6667, 0.2297], ["N", 0.8333, 1.0, 0.2297], ["N", 0.6667, 0.1667, 0.2297], ["N", 0.8333, 0.5, 0.2297], ["N", 0.0, 0.8333, 0.2297], ["N", 1.0, 0.3333, 0.2297], ["H", 0.3333, 1.0, 0.2509], ["H", 0.1667, 0.1667, 0.2509], ["H", 0.3333, 0.5, 0.2509], ["H", 0.5, 0.8333, 0.2509], ["H", 0.6667, 0.6667, 0.2509], ["H", 0.6667, 0.1667, 0.2509], ["H", 0.8333, 0.5, 0.2509], ["H", 0.0, 0.8333, 0.2509], ["H", 1.0, 0.3333, 0.2509], ["O", 0.6982, 0.9819, 0.8433], ["N", 0.8773, 0.6614, 0.6232], ["Si", 0.3321, 0.7575, 0.7998], ["O", 0.4679, 0.9121, 0.8032], ["N", 0.9143, 0.5424, 0.6707], ["Si", 0.2699, 0.1364, 0.788], ["Nb", 0.9806, 0.3825, 0.8629], ["O", 0.6207, 0.4483, 0.8477], ["N", 0.6287, 0.0229, 0.6736], ["O", 0.3092, 0.3014, 0.7903], ["Si", 0.1656, 0.1572, 0.9485], ["N", 0.2623, 0.6422, 0.6276], ["O", 0.663, 0.162, 0.8094], ["O", 0.3215, 0.7944, 0.8768], ["Si", 0.5818, 0.674, 0.6434], ["Si", 0.514, 0.0676, 0.7905], ["Nb", 0.4718, 0.9675, 0.8922], ["Nb", 0.22, 0.0204, 0.6475], ["O", 0.6411, 0.6846, 0.8486], ["O", 0.3247, 0.2999, 0.7138], ["N", 0.4603, 0.5321, 0.6254], ["O", 0.6471, 0.7009, 0.9021], ["N", 0.3761, 0.4019, 0.884], ["O", 0.6806, 0.3396, 0.9609], ["O", 0.236, 0.0947, 0.7554], ["N", 0.9303, 0.2519, 0.7674], ["Nb", 0.7571, 0.5077, 0.6455], ["N", 0.9831, 0.2924, 0.6709], ["Si", 0.1827, 0.7306, 0.8574], ["N", 0.2153, 0.4339, 0.746], ["O", 0.4042, 0.8921, 0.7096], ["N", 0.025, 0.5213, 0.7699], ["Si", 0.0518, 0.4056, 0.7491], ["O", 0.4016, 0.1183, 0.7983], ["Nb", 0.4539, 0.9005, 0.659], ["O", 0.2988, 0.4897, 0.6874], ["O", 0.1688, 0.1758, 0.9149], ["O", 0.6053, 0.9191, 0.8957], ["O", 0.6866, 0.6339, 0.6609], ["O", 0.7186, 0.9887, 0.7315], ["O", 0.1698, 0.3358, 0.6257], ["Nb", 0.1886, 0.1115, 0.7174], ["O", 0.2312, 0.7149, 0.8267], ["Si", 0.9791, 0.869, 0.7896], ["Nb", 0.2949, 0.5096, 0.6459], ["Nb", 0.6663, 0.6585, 0.9425], ["N", 0.9011, 0.9257, 0.8663], ["O", 0.0857, 0.3048, 0.8817], ["N", 0.5498, 0.0825, 0.7563], ["O", 0.8024, 0.4769, 0.8053], ["Si", 0.3255, 0.9905, 0.9519], ["N", 0.6517, 0.462, 0.9103], ["O", 0.1327, 0.849, 0.858], ["O", 0.888, 0.7723, 0.8162], ["Si", 0.2344, 0.8237, 0.7051], ["O", 0.4654, 0.5351, 0.7382], ["O", 0.4892, 0.7221, 0.661], ["O", 0.8272, 0.1405, 0.6255], ["Nb", 0.5647, 0.51, 0.8803], ["O", 0.0202, 0.0295, 0.9604], ["O", 0.3161, 0.9109, 0.9217], ["O", 0.1328, 0.7063, 0.7274], ["O", 0.67, 0.8064, 0.9608], ["Nb", 0.8862, 0.8484, 0.6469], ["Si", 0.3194, 0.4461, 0.7188], ["Nb", 0.7111, 0.577, 0.8179], ["Si", 0.2103, 0.2656, 0.886], ["O", 0.2153, 0.7384, 0.6755], ["N", 0.0523, 0.5241, 0.9618], ["N", 0.3594, 0.0106, 0.6643], ["O", 0.8186, 0.6653, 0.9602], ["O", 0.8886, 0.9285, 0.7739], ["N", 0.0019, 0.0021, 0.6232], ["O", 0.8842, 0.3738, 0.9118], ["Nb", 0.0697, 0.9705, 0.8472], ["O", 0.2512, 0.7811, 0.7744], ["N", 0.1182, 0.0113, 0.8061], ["N", 0.0205, 0.107, 0.7249], ["N", 0.8819, 0.2275, 0.9606], ["O", 0.5162, 0.0572, 0.8571], ["O", 0.1885, 0.9427, 0.7084], ["Nb", 0.7104, 0.8527, 0.8685], ["O", 0.0502, 0.5847, 0.8673], ["O", 0.4722, 0.0187, 0.9647], ["O", 0.0376, 0.8333, 0.6624], ["N", 0.0229, 0.3948, 0.8243], ["Nb", 0.8866, 0.0696, 0.7513], ["N", 0.7938, 0.2564, 0.8594], ["Si", 0.6894, 0.1244, 0.6435], ["O", 0.0114, 0.7714, 0.7691], ["Nb", 0.8761, 0.3594, 0.6871], ["O", 0.7069, 0.2398, 0.7093], ["N", 0.8731, 0.977, 0.6705], ["O", 0.188, 0.5546, 0.9155], ["Nb", 0.2106, 0.6775, 0.9417], ["O", 0.1745, 0.8415, 0.6208], ["O", 0.5176, 0.5171, 0.9609], ["Nb", 0.0102, 0.3582, 0.939], ["Si", 0.6709, 0.1159, 0.8425], ["O", 0.7318, 0.2841, 0.6532], ["O", 0.1911, 0.8403, 0.9646], ["O", 0.1888, 0.1462, 0.8621], ["Nb", 0.8993, 0.3758, 0.7967], ["O", 0.6423, 0.3942, 0.6173], ["N", 0.2998, 0.1287, 0.959], ["O", 0.9926, 0.5064, 0.6206], ["O", 0.3523, 0.6906, 0.963], ["Nb", 0.002, 0.1461, 0.6541], ["Nb", 0.5928, 0.0538, 0.7213], ["Nb", 0.3966, 0.4932, 0.7757], ["O", 0.1635, 0.1331, 0.672], ["Nb", 0.6955, 0.3285, 0.9234], ["O", 0.9862, 0.4135, 0.7196], ["Nb", 0.0735, 0.666, 0.6434], ["Si", 0.0986, 0.6933, 0.7603], ["N", 0.5798, 0.5499, 0.7918], ["O", 0.6969, 0.8, 0.6231], ["O", 0.3691, 0.6341, 0.7934], ["O", 0.5583, 0.15, 0.9106], ["O", 0.3186, 0.1485, 0.6197], ["O", 0.1711, 0.3057, 0.9598], ["N", 0.5424, 0.0082, 0.6244]]}, "definitions": "The barrier for holes is the channel's valence edge less the insulator's, and that for electrons is the insulator's conduction edge less the channel's. By our own rule, the glass's valence edge passes over one filled level for every 20 anions, which in oxides usually puts it 0.2 to 0.7 eV under the highest, and with nitrogen can put it further. Its conduction edge passes over up to as many empty levels that are spread over fewer than ten atoms.", "run_times": ["r²SCAN and HSE06 on the channel's crystal (4 atoms): 11 s on 16 vCPUs (Intel Xeon).", "melt, quench and vibrations of the glass with PET-MAD, 6 runs (105 atoms): 771 to 2,926 s each on 4 vCPUs (AMD EPYC, Intel Xeon).", "r²SCAN relaxation of the glass in the DFT code, 6 runs (105 atoms): 146 to 592 s each on 16 vCPUs (AMD EPYC, Intel Xeon).", "levels of the glass in the DFT code, once with HSE06 and twice with dielectric-dependent PBE0, 6 runs (105 atoms): 245 to 560 s each on 16 vCPUs (AMD EPYC, Intel Xeon).", "melt and quench of the insulator on the channel with PET-MAD, 10 runs (290 atoms): 777 to 7,486 s each on 16 vCPUs (AMD EPYC, Intel Xeon).", "r²SCAN relaxation of the stack in the DFT code, 10 runs (380 atoms): 376 to 1,000 s each on 16 vCPUs (AMD EPYC, Intel Xeon)."]}